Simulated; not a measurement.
{"formula": "AuCrS2", "space_group": "R3m", "property": "magnetic ordering temperature, exchange couplings and magnons", "method": {"name": "r²SCAN fit to collinear orders' energies, with a classical Monte Carlo", "program": "Our DFT code and UppASD 6.0.2", "known_error": "On insulators in our tests, it came within a quarter of the measured ordering temperature for 8 of 17, and was mostly too high."}, "notes": ["The couplings are from the energies of collinear orders, with the relaxed crystal held. 14 runs were made, in cells of up to 16 atoms. The k-meshes have 36 to 100 points.", "The magnons are from linear spin-wave theory without anisotropy.", "The Curie–Weiss temperature is much rougher than an ordering temperature, and can have the wrong sign where couplings compete.", "A coupling's neighbours are the number of such pairs that an atom of its first site has, on average.", "With the same couplings, quantum spins S would have mean-field and Curie–Weiss temperatures (S + 1)/S times as large as these classical ones.", "For Cr, Mn, Fe and Ni, r²SCAN's couplings are about 1.2 to 2.2 times too strong (judging by Alaei et al., arXiv:2504.15764). Classical spins order too low, which partly hides that in the temperature.", "The values leave out spin–orbit coupling.", "The remaining notes are on the crystal's structure and ground state.", "A real form can lie above another if it is made at high pressure or temperature. DFT can also misrank two forms, as r²SCAN puts rutile above anatase, and hcp Co above bcc.", "With spin–orbit coupling a gap in r²SCAN is usually too narrow, so it needn't be nearer the real one than the gap without.", "r²SCAN can choose the wrong magnetic order, or give one to a crystal that really has none."], "caution": "Some of these results are doubtful; see the notes after them.", "structure": {"cell": {"a": 3.523, "c": 20.224}, "sites": [["Au", "3a", 0, 0, 0], ["Cr", "3a", 0, 0, 0.1577], ["S", "3a", 0, 0, 0.4248], ["S", "3a", 0, 0, 0.886]], "relaxed_in": "r²SCAN", "starting_structure": "a guess, made by putting other elements into another crystal's structure, and relaxing or resizing it with learned potentials"}, "values": {"neel_temperature_K": 70, "mean_field_temperature_K": 140, "curie_weiss_temperature_K": 110, "model_keeps_the_order": true, "magnon_bandwidth_meV": 40, "fastest_magnon_speed_km_per_s": 2.6, "slowest_magnon_speed_km_per_s": 0.79, "mean_spins_with_what_they_induce_μB": {"Cr": 3.0}, "chief_couplings": [{"pair": "Cr–Cr", "distance_Å": 3.52, "neighbours": 6, "spins": "parallel", "J_meV": 7.09}, {"pair": "Cr–Cr", "distance_Å": 7.04, "neighbours": 6, "spins": "parallel", "J_meV": -1.72}, {"pair": "Cr–Cr", "distance_Å": 7.04, "neighbours": 6, "spins": "opposed", "J_meV": -0.64}]}, "measured": ["Measured on AuCrS2 (R-3m): Néel temperature 47 K."], "ground_state": {"method": "r²SCAN", "program": "our DFT code", "energy_above_hull_meV_per_atom": 176, "magnetic_order": "antiferromagnetic"}, "repeats": [{"of": "a fit to the energies of spin orders", "report": ["Exchange couplings from the energies of collinear orders, by VASP with r²SCAN, with the relaxed crystal held. 14 runs were made, in cells of up to 16 atoms. The k-meshes have 16 to 49 points.", "They are fitted to E = −Σ J e·e over pairs of unit vectors, so a positive J favours parallel spins. There are 4 couplings, out to 7.0 Å, which take in those of longer bonds. The fit misses the energies by 0.47 meV per spin, over a range of 30. So large a misfit could hide weak couplings that matter, so the results are rough. The spins are Cr 3.0 μB, by the orders' net moments.", "The chief couplings in meV, each with the first atom's number of such neighbours and how their spins lie: Cr–Cr +5.92 (6 at 3.52 Å, parallel), +0.92 (6 at 6.10 Å, parallel), −2.06 (6 at 7.04 Å, parallel), −0.60 (6 at 7.04 Å, opposed).", "All of one atom's couplings add up to: Cr +32.3 meV. In such a sum each counts as positive where it favours this order. In the model, parallel spins lie 3.6 meV per spin above this order, with the structure held. A ground state's lead needn't agree, since there parallel spins relax a structure of their own.", "In the model this order is stable against every small turn, so no spiral, canting or other order lies lower.", "In a classical Monte Carlo (UppASD) it orders at 67 K, against 125 K in mean field. The Curie–Weiss temperature is +97 K for these classical spins, and would be (S + 1)/S times that for quantum spins S with the same magnons.", "Magnons, by UppASD's linear spin-wave theory without anisotropy: their band is 39 meV wide, and long waves travel at 2.5 km/s in the fastest direction and 0.95 in the slowest."], "run_times": {"this_calculation": ["UppASD, classical Heisenberg Monte Carlo temperature scan with the model's ground state and spin waves (2 spins and 24 couplings per cell, supercells of some thousands of spins): 14 s on 16 vCPUs (Intel Xeon)."]}}], "notes_on_the_results": {"notes": ["They are fitted to E = −Σ J e·e over pairs of unit vectors, so a positive J favours parallel spins. There are 4 couplings, out to 7.0 Å, which take in those of longer bonds. Of the couplings, 1 is too small to tell from none, and taken as none. The fit misses the energies by 1.6 meV per spin, where those energies span 32 meV per spin. So large a misfit could hide weak couplings that matter, so the results are rough.", "All of one atom's couplings add up to: Cr +36.1 meV. In such a sum each counts as positive where it favours this order. In the model, parallel spins lie 3.8 meV per spin above this order, with the structure held.", "In the model this order is stable against every small turn, so no spiral, canting or other order lies lower.", "The remaining notes are on the crystal's structure and ground state.", "The crystal lies 176 meV per atom above another structure of this formula, a measured one (COD 1510099) in space group R-3m.", "Without a U, the gap in r²SCAN of a compound with moments on an open d shell can be several times too narrow."]}, "run_times": {"this_property": ["Our DFT code, r²SCAN single point, 14 runs (spin-polarised): from 9 s (8 atoms, 100 k-points) to 28 s (16 atoms, 48 k-points) on 4 vCPUs (AMD EPYC), summing to 4.2 min.", "UppASD, classical Heisenberg Monte Carlo temperature scan with the model's ground state and spin waves (2 spins and 18 couplings per cell, supercells of some thousands of spins): 19 s on 16 vCPUs (AMD EPYC).", "Together these used 22 vCPU-minutes."]}}